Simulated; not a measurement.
{"formula": "V5B2Sb", "space_group": "I4/mcm", "property": "electric field gradients and quadrupole couplings", "method": {"name": "r²SCAN", "program": "dft", "known_error": "In our tests on 74 crystals, none a known magnet or with a U, 83 quadrupole couplings lay typically 10% from the measured ones, but small ones can be far off, and in four salts with nearly degenerate d orbitals Fe's Mössbauer splittings were mostly 1.6 to 3 times too large."}, "notes": ["The gradients are for atoms at rest. Vzz is the tensor's principal value of largest size. A coupling is the size of eQVzz/h, for the isotope's tabulated quadrupole moment Q (Stone, IAEA, INDC(NDS)-0833, 2021). A site's number counts its element's sites in the structure's order.", "Spin–orbit coupling is left out, which can move the gradients at and beside Sb. In our tests it moved some heavy elements' by next to nothing, and Bi's in Bi₂Se₃ by over half.", "The gradients are those of the magnetic state, whose order, uneven filling of the orbitals or slight distortion can give a site a gradient or an asymmetry that the structure's symmetry forbids. Where it makes a site's atoms differ, the largest is given. An NQR line leaves out the hyperfine field of that order, which would split it."], "caution": "Some of these results are doubtful; see the notes after them.", "values": {"sites": {"V1": {"Vzz_1e21_V_per_m2": 4.57, "asymmetry": 0.0, "isotope": "51V", "quadrupole_coupling_size_MHz": 5.74, "highest_NQR_line_MHz": 1.23}, "V2": {"Vzz_1e21_V_per_m2": -2.16, "asymmetry": 0.18, "isotope": "51V", "quadrupole_coupling_size_MHz": 2.72, "highest_NQR_line_MHz": 0.581}, "B": {"Vzz_1e21_V_per_m2": 0.51, "asymmetry": 0.19, "isotope": "11B", "quadrupole_coupling_size_MHz": 0.503, "highest_NQR_line_MHz": 0.253}, "Sb": {"Vzz_1e21_V_per_m2": 8.49, "asymmetry": 0.0, "Vzz_axis": "along c (towards a neighbouring V)", "isotope": "121Sb", "quadrupole_coupling_size_MHz": 111, "highest_NQR_line_MHz": 33.4}}}, "structure": {"cell": {"a": 5.887, "c": 11.356}, "sites": [["V", "4c", 0, 0, 0], ["V", "16l", 0.1667, 0.6667, 0.1254], ["B", "8h", 0.3823, 0.8823, 0], ["Sb", "4a", 0, 0, 0.25]], "relaxed_in": "r²SCAN", "starting_structure": "a guess, made by putting other elements into a known structure and scaling its cell"}, "ground_state": {"method": "r²SCAN", "program": "dft", "energy_above_hull_meV_per_atom": 93, "magnetic_order": "antiferromagnetic", "kind_of_order_is_decided_in_this_method": false}, "notes_on_the_results": {"notes": ["By Löwdin's projections, Sb's p orbital along the axis of Vzz holds 1.21 electrons, and the two across it 1.28 each on average. These counts move charge from anions to cations, so they compare only between sites with like neighbours, and to about 0.03 electron. In our tests an imbalance of under 0.2 electron followed the gradient poorly.", "At V1, V2 and B, a coarser mesh of k-points may change the gradient by up to a quarter, or by 0.04 × 10²¹ V/m² where it is small.", "The remaining notes are on the crystal's structure and ground state.", "The magnetic order is undecided, since the lowest states are too close to rank with confidence. DFT often gives a metal weak moments that the real one lacks, so this one's may not be real."]}, "run_times": {"this_property": ["r²SCAN single point with electric field gradients, 2 runs (32 atoms, spin-polarised): 92 s (128 k-points) and 1.8 min (294 k-points) on 16 vCPUs (Intel Xeon).", "r²SCAN single point (32 atoms, 216 k-points, spin-polarised): 59 s on 16 vCPUs (AMD EPYC).", "Together these used 69 vCPU-minutes."]}}